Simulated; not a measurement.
{"formula": "Na8Ga2O7", "space_group": "P2_1/c", "property": "point defect", "of": {"defect": "interstitial H"}, "method": {"name": "DD-RSH-CAM supercell at one k-point, with the atoms held where r²SCAN left them after a search in PBEsol, and corrected for its size", "program": "VASP 6.6.1, with our DFT code for the band gap and the permittivities, and pydefect 0.10.1 for the correction"}, "notes": ["Charges from +1 to −1 were calculated, in a supercell of 68 atoms whose images lie 8.6 Å apart. There, at one mean-value k-point, away from Γ, VASP relaxed eleven defect structures with PBEsol, and then, with r²SCAN, the best at each charge that the defect held. A relaxation stops, often at its first step in the second functional, once it is predicted to gain under 4 meV more in the first or 8 meV in the second, and that gain is counted. One that runs out of steps may have up to 50 meV left. The size correction (after Kumagai and Oba) uses a static permittivity of 7.4 to 9.9 by axis.", "VASP then ran DD-RSH-CAM on four of the defect's structures and on the perfect cell, with the atoms held. Those are the states that were stable in r²SCAN or might become so, and the hybrid hasn't tested any other charge. The valence-band top is the perfect cell's highest level, moved by r²SCAN's step from its k-point to the true top, and the gap of 6.3 eV is DD-RSH-CAM's by our DFT code. DD-RSH-CAM's share of exact exchange falls from 100% at short range to 36% at long range, which is the inverse of the crystal's electronic permittivity, and is half way between at 0.4 Å.", "Only its likeliest places were calculated, so a lower one may have been missed. Only the nearest neighbours are listed, so longer bonds may be left out.", "In our tests on nine oxides of Zn, Cd or main-group metals, DD-RSH-CAM's gap was always wider than the measured one, by 0.7 eV on average. So this gap may be too wide, and levels may lie nearer one edge or both than is given.", "The remaining notes are on the crystal's structure and ground state.", "The gap in r²SCAN is typically 20 to 30% too narrow, by our tests."], "caution": "Some of these results are doubtful; see the notes after them.", "structure": {"cell": {"a": 8.611, "b": 10.914, "c": 9.969, "beta": 107.69}, "sites": [["Na", "4e", -0.0002, 0.2321, 0.1277], ["Na", "4e", 0.0687, 0.0281, 0.6434], ["Na", "4e", 0.1596, 0.5039, 0.4828], ["Na", "4e", 0.2132, 0.2502, 0.9294], ["Na", "4e", 0.2435, 0.5539, 0.7904], ["Na", "4e", 0.3824, 0.026, 0.5781], ["Na", "4e", 0.3946, 0.7402, 0.4679], ["Na", "4e", 0.4139, 0.0381, 0.8566], ["Ga", "4e", 0.1927, 0.7158, 0.154], ["Ga", "4e", 0.4068, 0.2026, 0.226], ["O", "4e", 0.0446, 0.6526, 0.6073], ["O", "4e", 0.1729, 0.616, 0.9976], ["O", "4e", 0.1784, 0.6184, 0.3013], ["O", "4e", 0.2503, 0.1757, 0.6834], ["O", "4e", 0.3979, 0.1115, 0.379], ["O", "4e", 0.394, 0.1106, 0.0675], ["O", "4e", 0.3971, 0.7021, 0.7175]], "relaxed_in": "r²SCAN", "starting_structure": "a measured one from the Crystallography Open Database"}, "values": {"host_band_gap_eV": 6.31, "stable_charges": [1, -1], "transition_levels": [{"charges": "+1/-1", "above_valence_band_eV": 5.12, "below_conduction_band_eV": 1.19}]}, "ground_state": {"method": "r²SCAN", "program": "our DFT code", "energy_above_hull_meV_per_atom": 0, "magnetic_order": "none"}, "notes_on_the_results": {"notes": ["As the Fermi level rises through the gap, the defect's charge goes from +1 to −1. (+1/−1) lies 5.12 eV above the valence-band top and 1.19 eV below the conduction-band bottom. It takes more than one electron at once (negative U), and there the charge 0 lies 0.57 eV higher.", "Counting from the valence-band top, the study from r²SCAN's energies, in HSE06's gap of 4.0 eV, has (+1/0) at 2.96 eV; (0/−1) unsettled at 3.55 eV. That puts (+1/0) 1.02 eV below HSE06's conduction-band bottom. That study's energy at a charge of 0 isn't plain r²SCAN's, whose self-interaction tends to spread a carrier. The trapped electron's energy is taken from its orbital, as calculated in the same structure without that carrier. Not all of that study's levels are settled.", "At a charge of +1, it has 1 O at 0.97 Å. At a charge of −1, it has 4 Na at 2.03 to 2.13 Å.", "With self-interaction taken out, the study in r²SCAN traps an electron 1.02 eV from the conduction-band bottom, at a charge of 0. Methods can differ by half an eV or more on such a carrier, even on one structure."], "on_the_method": {"known_error": "This sort of defect wasn't checked systematically, but donors' levels deeper than 0.1 eV were 0.4 eV from measured ones on average, and anion vacancies' 0.2 eV."}}, "run_times": {"this_property": ["Our DFT code, r²SCAN DFPT permittivity and Born charges with their ground state (68 atoms, 12 k-points, further k-points of its own for the field's response): 2.3 min on 16 vCPUs (Intel Xeon).", "Our DFT code, RPA@r²SCAN dielectric matrix at one q-point with its ground state (68 atoms, 1 k-point, 3,723 empty bands, 100 eV screening cutoff): 5.5 min on 16 vCPUs (Intel Xeon).", "Our DFT code, DD-RSH-CAM single point (68 atoms, 12 k-points): 9.1 min on 32 vCPUs (Intel Xeon).", "Our DFT code, DD-RSH-CAM's screened stand-in single point with band energies (68 atoms, 12 k-points, bands at 1 k-point): 5.2 min on 32 vCPUs (Intel Xeon).", "Our DFT code, r²SCAN single point (68 atoms, 12 k-points): 8 s on 16 vCPUs (AMD EPYC).", "Our DFT code, HSE06 single point with band energies (68 atoms, 12 k-points, bands at 1 k-point): 4.1 min on 32 vCPUs (AMD EPYC).", "Our DFT code, r²SCAN single point with band energies (68 atoms, 24 k-points, bands at 4 k-points): 17 s on 16 vCPUs (AMD EPYC).", "Our DFT code, r²SCAN DFPT Γ-point phonons, permittivity and Born charges with their ground state (68 atoms, 12 k-points, further k-points of its own for the field's response): 6.3 min on 16 vCPUs (AMD EPYC).", "pydefect, finite-size charge corrections, 17 runs: 1 to 3 s each on 4 vCPUs (AMD EPYC), summing to 33 s.", "Its runs, timed or not, include those on the perfect crystal, and the semilocal search for the defect's structures."]}}